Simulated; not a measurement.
{"formula": "Y2MgRu3", "space_group": "P6_3/mmc", "property": "Mössbauer parameters", "of": {"nucleus": "99Ru"}, "method": {"name": "r²SCAN", "program": "dft", "known_error": "In our tests its isomer shifts missed 11 measured ones by 0.06 mm/s on average, of a range of 1.9."}, "notes": ["The parameters are for atoms at rest. Velocities are for the γ ray of 89.4 keV. The coupling is eQVzz, for the excited level's tabulated quadrupole moment Q of +231 mb (Stone, IAEA, INDC(NDS)-0833, 2021).", "The hyperfine field rests on the calculated magnetic order, leaves out its orbital and dipolar parts, which can be as large, and isn't given as a value. In our tests on two oxides, with parallel spins, it was 0.9 and 2.9 times the measured one.", "The isomer shift is against Ru metal, from the density at the nucleus by a straight line that is fitted to the measured shifts of 11 sites. Four of those are complex ions, which we calculated in salts of our own choice. We haven't compared this nucleus's calculated couplings with measured ones.", "The gradients are those of the magnetic state, whose order, uneven filling of the orbitals or slight distortion can give a site a gradient or an asymmetry that the structure's symmetry forbids.", "Where the asymmetry is near 1, the signs and Vzz's axis say little.", "The remaining notes are on the crystal's structure and ground state.", "r²SCAN can give a metal moments that are too large, or that the real one lacks, and can choose the wrong order."], "caution": "Some of these results are doubtful; see the notes after them.", "values": {"sites": {"Ru": {"isomer_shift_mm_per_s": 0.04, "quadrupole_coupling_mm_per_s": 0.25, "Vzz_1e21_V_per_m2": 3.17, "asymmetry": 0.99, "contact_hyperfine_field_T": null}}}, "structure": {"cell": {"a": 5.409, "c": 8.843}, "sites": [["Y", "4f", "1/3", "2/3", 0.071], ["Mg", "2a", 0, 0, 0], ["Ru", "6h", 0.8286, 0.6572, 0.25]], "relaxed_in": "r²SCAN", "starting_structure": "a calculated one from the Open Quantum Materials Database"}, "ground_state": {"method": "r²SCAN", "program": "dft", "energy_above_hull_meV_per_atom": 54, "magnetic_order": "ferromagnetic", "kind_of_order_is_decided_in_this_method": false}, "notes_on_the_results": {"notes": ["At Ru, a coarser mesh of k-points changes the quadrupole coupling by 0.03 mm/s.", "At Ru the asymmetry is so near 1 that the quadrupole coupling and Vzz have no sign.", "At Ru the calculation gives a contact hyperfine field of −18.8 T, counted as positive along the crystal's net spin moment.", "By Löwdin's projections, Ru's d orbitals hold 7.46 electrons, and dxy + dx²−y² − (dxz + dyz)/2 − dz² is −0.21, with z along the axis of Vzz. These counts move charge from anions to cations, so they compare only between sites with like neighbours, and to about 0.03 electron. A positive imbalance makes Vzz more positive, but uneven p orbitals, which aren't counted, often outweigh it.", "The remaining notes are on the crystal's structure and ground state.", "The magnetic order is undecided, since the lowest states are too close to rank with confidence.", "The ground state leaves out spin–orbit coupling, which is strong on Ru, and can change or remove the moments, and with them the order and any gap."]}, "run_times": {"this_property": ["r²SCAN single point with electric field gradients, 2 runs (12 atoms, spin-polarised): 25 s (486 k-points) and 41 s (1,152 k-points) on 16 vCPUs (AMD EPYC).", "r²SCAN single point (12 atoms, 486 k-points, spin-polarised): 30 s on 16 vCPUs (AMD EPYC).", "Together these used 26 vCPU-minutes."]}}